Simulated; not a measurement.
{"formula": "C12H14N2O4Zn", "space_group": "P-1", "property": "relaxed structure and formation energy", "method": {"name": "r²SCAN+rVV10", "program": "dft", "known_error": "On molecular and organic crystals with hydrogen in our tests, none with a Hubbard U, it put 14 formation energies 0.1 eV per atom below their measured enthalpies, and made volumes 5% too small, on average. Its competing phases and elements may have used any of our builds. Put on one zero, their energies agreed within 0.13 meV per atom in nine of ten, but about one magnetic run in fifty ended in another state."}, "notes": ["DFT took every step of the relaxation. No distortion of lower symmetry was looked for, except any that an order of spins or orbitals brings, so the crystal may be unstable against one.", "The hull is built from a list of measured and predicted phases of these elements, in the same method. Most of those were relaxed by a learned potential and then loosely by DFT, which in a few left the potential's cell as it was.", "The formation energy leaves out zero-point energy, which matters with so much hydrogen.", "The cohesive energy is relative to free atoms, and not to free molecules.", "An organic compound can lie far above the hull and still keep, since its bonds change only over high barriers.", "The groups are judged by their atoms' distances, and leave out bonds to metals.", "A label such as N1 counts that element's sites, in the structure's order.", "The formation energy is relative to N₂ molecules, H₂ molecules, hcp Zn, graphite and O₂ molecules.", "Our list of phases has no other structure of this formula, so none was compared."], "caution": "Some of these results are doubtful; see the notes after them.", "values": {"formation_energy_eV_per_atom": -0.277, "energy_above_hull_meV_per_atom": 227, "cohesive_energy_eV_per_atom": 4.76, "band_gap_eV": 1.87, "gap_is_direct": true, "least_direct_gap_eV": 1.87, "density_g_per_cm3": 1.7, "volume_Å3_per_atom": 9.36, "magnetic_order": "none", "covalent_groups_of_non_metals_per_formula_unit": {"C11H10N2O3": 1, "CH4O": 1}, "dimensions_of_bonding": 0, "is_polar": false, "nearest_neighbours_Å": {"H–O": 1.01, "H–C": 1.08, "C–O": 1.24, "N–N": 1.28, "N–C": 1.35, "Zn–O": 1.99}, "neighbours": {"N1": "1 N at 1.28 Å, 1 C at 1.40 Å (N–N–C 115°) and 1 Zn at 2.00 Å", "N2": "1 N at 1.28 Å and 1 C at 1.35 Å (N–N–C 124°)", "H1, H2, H3, H4, H6, H7, H8, H9, H10, H11, H12, H13 and H14": "1 C at 1.08 to 1.09 Å", "H5": "1 O at 1.01 Å, facing 1 O at 1.59 Å (O–H···O 167°)", "Zn": "4 O at 1.99 to 2.12 Å and 1 N at 2.00 Å [distorted ZnO₄N trigonal bipyramid]", "C1 and C8": "2 C at 1.40 to 1.46 Å and 1 N at 1.35 to 1.40 Å", "C2, C5, C6 and C7": "1 H at 1.08 Å and 2 C at 1.38 to 1.40 Å (C–C–C 120 to 121°)", "C3": "3 H at 1.09 Å and 1 O at 1.44 Å", "C4, C10 and C12": "1 O at 1.24 to 1.33 Å and 2 C at 1.40 to 1.50 Å", "C9 and C11": "3 H at 1.09 Å and 1 C at 1.50 Å", "O1": "1 H at 1.01 Å, 1 C at 1.44 Å and 1 Zn at 2.01 Å (C–O–Zn 121°)", "O2": "1 C at 1.33 Å and 2 Zn at 1.99 and 2.12 Å", "O3": "1 C at 1.26 Å and 1 Zn at 2.02 Å (C–O–Zn 129°)", "O4": "1 C at 1.24 Å"}, "shortest_distances_of_other_pairs_Å": {"Zn–Zn": 3.11}, "lowest_mixture_of_other_formulas": [{"formula": "NH3·H2O", "space_group": "Pbca", "share_of_atoms": 0.424, "formation_energy_eV_per_atom": -0.675}, {"formula": "C", "share_of_atoms": 0.348}, {"formula": "H2O", "space_group": "R-3", "share_of_atoms": 0.091, "formation_energy_eV_per_atom": -1.067, "structure_is_from": "the Materials Project"}, {"formula": "CH4", "space_group": "I-43m", "share_of_atoms": 0.076, "formation_energy_eV_per_atom": -0.258, "structure_is_from": "the Materials Project"}, {"formula": "ZnO", "space_group": "P6_3mc", "share_of_atoms": 0.061, "formation_energy_eV_per_atom": -1.665, "structure_is_from": "the Materials Project"}], "energy_above_that_mixture_meV_per_atom": 227}, "structure": {"cell": {"a": 7.752, "b": 8.567, "c": 10.335, "alpha": 94.69, "beta": 103.7, "gamma": 109.71}, "sites": [["N", "2i", 0.1199, 0.3478, 0.4904], ["N", "2i", 0.2529, 0.4923, 0.5125], ["H", "2i", 0.0653, 0.2874, 0.8945], ["H", "2i", 0.0863, 0.0892, 0.9099], ["H", "2i", 0.0859, 0.5362, 0.2928], ["H", "2i", 0.1292, 0.8817, 0.0831], ["H", "2i", 0.1836, 1.0143, 0.2924], ["H", "2i", 0.1621, 0.5668, 0.9298], ["H", "2i", 0.2693, 0.4173, 0.1686], ["H", "2i", 0.3468, 0.8128, 0.4853], ["H", "2i", 0.3984, 0.045, 0.8088], ["H", "2i", 0.4071, 0.8548, 0.9792], ["H", "2i", 0.3972, 0.3285, 0.0895], ["H", "2i", 0.4061, 0.5355, 0.0669], ["H", "2i", 0.4045, 0.0893, 0.4986], ["H", "2i", 0.4585, 0.705, 0.406], ["Zn", "2i", 0.0829, 0.1673, 0.6039], ["C", "2i", 0.0152, 0.6967, 0.6367], ["C", "2i", 0.0201, 0.5908, 0.7321], ["C", "2i", 0.0119, 0.8482, 0.1293], ["C", "2i", 0.152, 0.8629, 0.6651], ["C", "2i", 0.1594, 0.6484, 0.8552], ["C", "2i", 0.2935, 0.9178, 0.7894], ["C", "2i", 0.2966, 0.8115, 0.8834], ["C", "2i", 0.3978, 0.5548, 0.6282], ["C", "2i", 0.4005, 0.4481, 0.1378], ["C", "2i", 0.4271, 0.4723, 0.7428], ["C", "2i", 0.4809, 0.7927, 0.4963], ["C", "2i", 0.4714, 0.2789, 0.3781], ["O", "2i", 0.0873, 0.8956, 0.2736], ["O", "2i", 0.1438, 0.9617, 0.5728], ["O", "2i", 0.3133, 0.329, 0.7483], ["O", "2i", 0.3249, 0.1961, 0.2851]], "relaxed_in": "r²SCAN+rVV10", "before_relaxation": {"source": "a measured one from the Crystallography Open Database", "space_group": "P-1", "cell": {"a": 8.022, "b": 8.801, "c": 10.328, "alpha": 93.18, "beta": 103.42, "gamma": 111.76}, "sites": [["N", "2i", 0.1146, 0.3447, 0.4864], ["N", "2i", 0.2444, 0.4899, 0.505], ["H", "2i", 0.0289, 0.2726, 0.8864], ["H", "2i", 0.0546, 0.1029, 0.907], ["H", "2i", 0.0578, 0.5187, 0.2855], ["H", "2i", 0.1423, 0.887, 0.1], ["H", "2i", 0.164, 0.986, 0.286], ["H", "2i", 0.1768, 0.5787, 0.9181], ["H", "2i", 0.2968, 0.4272, 0.1844], ["H", "2i", 0.356, 0.812, 0.4815], ["H", "2i", 0.38, 0.0314, 0.8101], ["H", "2i", 0.3917, 0.8502, 0.9642], ["H", "2i", 0.4062, 0.35, 0.1079], ["H", "2i", 0.4089, 0.5295, 0.0866], ["H", "2i", 0.4282, 0.107, 0.5151], ["H", "2i", 0.443, 0.7104, 0.4046], ["Zn", "2i", 0.0807, 0.1628, 0.6011], ["C", "2i", 0.0212, 0.6998, 0.6401], ["C", "2i", 0.0305, 0.5929, 0.7333], ["C", "2i", 0.0325, 0.8484, 0.1349], ["C", "2i", 0.1514, 0.8652, 0.6677], ["C", "2i", 0.1696, 0.6509, 0.8539], ["C", "2i", 0.2905, 0.9203, 0.7898], ["C", "2i", 0.2971, 0.8122, 0.8811], ["C", "2i", 0.3895, 0.5521, 0.6186], ["C", "2i", 0.408, 0.4525, 0.1517], ["C", "2i", 0.4205, 0.4699, 0.7319], ["C", "2i", 0.4675, 0.7896, 0.4842], ["C", "2i", 0.4838, 0.2821, 0.3906], ["O", "2i", 0.0886, 0.8976, 0.2771], ["O", "2i", 0.1385, 0.9647, 0.5737], ["O", "2i", 0.3087, 0.3276, 0.7407], ["O", "2i", 0.3402, 0.1994, 0.3005]]}}, "measured": ["Measured at 150 K: a = 8.022 Å, b = 8.801 Å, c = 10.328 Å, α = 93.18°, β = 103.42° and γ = 111.76° (Kopylovich et al., Dalton transactions, 2011; COD 7015293). The relaxed volume is 5.0% smaller. In the measured cell, the relaxed fractional coordinates put every atom but H within 0.17 Å of its measured place, and every H within 0.32 Å. A measured place of H is often rough, above all where it was found with X-rays, which hardly see H and put it too near the atom that it is bonded to."], "notes_on_the_results": {"notes": ["Its volume ends 5% smaller than in the measured structure from which it began. The calculation leaves out thermal and zero-point expansion.", "Through its 1 N and 4 O, Zn shares an edge with 1 Zn. That count leaves out C.", "The strongest bonds, judged by their lengths, form separate Zn₂C₂₄O₈N₄H₂₈ groups, and the shortest contact between those is H–O at 1.59 Å. Between atoms other than H it is O–O at 2.59 Å.", "Started from a learned potential's guess instead, DFT ends with 50 of the 66 atoms over 0.15 Å from the places that are given, by up to 1.03 Å for H, in a cell that is strained by up to 6%. That is 6 meV higher for all 66 atoms together, though on another k-mesh.", "No moments survive from a start with parallel spins.", "The band gap is direct, at the zone-boundary point k = (0, 0.5, −0.5). Here k is in the reciprocal axes of the conventional cell.", "In our tests on crystals of molecules, so narrow a gap in r²SCAN+rVV10 was typically 25 to 40% narrower than HSE06's, which may itself be too narrow."]}, "run_times": {"relaxation_and_ground_state": ["The learned potential PET-MAD, first guess at the structure, which DFT may not use (66 atoms): 33 s on 4 vCPUs (Intel Xeon).", "r²SCAN+rVV10 single point, 2 runs (66 atoms, 18 k-points, spin-polarised): 17 to 28 s each on 16 vCPUs.", "r²SCAN+rVV10 relaxation, 7 runs (66 atoms): from 17 s (12 k-points, 9 steps) to 71 s (75 k-points, 2 steps) on 16 vCPUs, summing to 3.8 min.", "r²SCAN+rVV10 single point with band energies, 2 runs (66 atoms, 18 k-points): 7 s (bands at 7 k-points) and 20 s (bands at 77 k-points) on 16 vCPUs (AMD EPYC).", "Together these used 82 vCPU-minutes."]}}